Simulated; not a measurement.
{"formula": "SrClF", "space_group": "P4/nmm", "property": "the elastic constants, and the bulk, shear and Young's moduli", "method": {"name": "small strains, starting from the crystal as relaxed in BEEF-vdW", "program": "VASP 6.6.1", "run_in": "BEEF-vdW", "as_run": ["VASP strained the relaxed crystal, in BEEF-vdW."], "in_general": "The cell is strained slightly along each independent direction, its atoms are relaxed, and the elastic constants are read from the stresses, in the ground state's own method and magnetic order. The moduli are Hill's means for a dense polycrystal at 0 K. They say how a perfect crystal gives at first, and nothing of when it yields or breaks. Our DFT code, VASP or ABINIT gives the forces and stresses, and our own scripts fit the constants to them. Outside our DFT code they also relax the atoms, and they correct VASP's stress for its cutoff."}, "notes": ["VASP strained the relaxed crystal, in BEEF-vdW."], "caution": "Some of these results are doubtful; see the notes after them.", "structure": {"origin_choice": 2, "cell": {"a": 4.206, "c": 7.129}, "sites": [["Sr", "2c", 0.25, 0.25, 0.2002], ["Cl", "2c", 0.25, 0.25, 0.6436], ["F", "2a", 0.75, 0.25, 0]], "relaxed_in": "BEEF-vdW", "starting_structure": "a measured one from the Crystallography Open Database"}, "values": {"bulk_modulus_in_GPa": null, "shear_modulus_in_GPa": null, "Young's_modulus_in_GPa": null}, "notes_on_the_results": {"notes": ["Stiffness: no reliable result. Two cells with opposite strains lie on average 0.05 meV per atom lower than they would if their stress were linear in the strain, so the stresses give no reliable elastic constants. That happens where the atoms are about to shift off their places, and any strain of that kind tips them.", "A linear fit to the stresses all the same gives, in GPa, C₁₁ = 76.0, C₁₂ = 21.4, C₁₃ = 32.6, C₃₃ = 59.6, C₄₄ = 22.6, C₆₆ = 24.7 (atoms relaxed under strains of about 1%, x along a and y in the plane of a and b). Hill's mean of those gives a bulk modulus of 42.7 GPa and a shear modulus of 21.8 GPa. These numbers may be far off, and don't count as results."]}, "run_times": {"this_calculation": ["The learned potential PET-OMat, finite-difference Hessian to precondition DFT's relaxation, 5 runs (6 atoms): 5 to 7 s each on 4 vCPUs (AMD EPYC), summing to 29 s.", "VASP, BEEF-vdW relaxation in a fixed cell for the elastic constants, 5 runs (6 atoms, 150 k-points, 2 steps): 44 to 89 s each on 16 vCPUs, summing to 6.0 min.", "Together these used 97 vCPU-minutes."]}}